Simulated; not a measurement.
{"stack": "amorphous HfO₂ between TaN(001) electrodes with 4.8 more O per nm²", "model": "The clean cell has 313 atoms and an area of 126 Å², with sides of 11.2 and 11.2 Å. It repeats the electrode and the oxide with no vacuum, so it's a shorted capacitor with two interfaces, whose outer planes of metal are 19.8 Å apart. The electrode is 5 atomic planes of stoichiometric rock-salt TaN(001). It has r²SCAN's lattice. The oxide has 6 O atoms beyond its formula for each interface. So thin a glass lies partly in layers along the electrodes. The learned potential PET-MAD melted the oxide and cooled it over 19 ps to its bulk's density, with springs that kept the electrode whole and the layers from mixing. r²SCAN took the lowest of 3 such stacks, tried 14 local disturbances on it (none of the last round lowered it by over 0.06 eV), and relaxed its atoms and period. It is one model, and a real interface has many structures. A barrier comes from a straight line through the oxide's inner potentials, extended towards the metal, though in a glass they can bend. ", "method": "Plane-wave PAW DFT, with waves that fade out about a cutoff of 510 eV and end at 561, a shifted 2×2×1 k-mesh and 0.2 eV of Gaussian smearing, extrapolated to none. The meta-GGA r²SCAN relaxed all the atoms. The screened hybrid HSE06, the meta-GGA LAK and the GGA PBEsol are single points on its structures. Each functional's last run had a search for lower electronic states, and a free spin unless a note says otherwise. A hybrid gives the oxide the widest gap of these, and is the least suited to the metal. The edges of amorphous HfO₂ are the mean highest filled and lowest empty levels of 6 bulk cells of about 110 atoms. They lie in its bands' tails, lack spin–orbit coupling, and in HSE06 scatter by 0.10 and 0.05 eV. Learned potentials quenched those cells, which were picked from more for a low energy and a wide gap, and DFT relaxed them. The edges are lined up by the potential at the oxide's inner atoms, and followed along its slope to 2 Å from the metal's outer plane.", "known_errors": "Against 10 measured barriers for electrons, in stacks with stoichiometric interfaces, HSE06 was 1.34 eV off on average (42% of their size), mostly too low. That failed our check, as it did no better between like cases than predicting no change. Against 8 measured barriers for electrons, in stacks with oxidised interfaces, HSE06 was 0.80 eV off on average (25% of their size), mostly too low. That failed our check, as it did no better between like cases than predicting no change. A defect's shift of the barrier had the measured sign in 9 of 9 cases in HSE06, as a median over sites, though 7 of those medians were under 0.1 eV. No formation energy or size of a shift was checked.", "barriers_from_the_fermi_level_eV": {"interface 1": {"electrons": {"HSE06": 1.71, "LAK": 1.32, "r²SCAN": 1.32, "PBEsol": 1.1}, "holes": {"HSE06": 3.84, "LAK": 3.26, "r²SCAN": 3.12, "PBEsol": 2.79}}, "interface 2": {"electrons": {"HSE06": 1.51, "LAK": 1.13, "r²SCAN": 1.14, "PBEsol": 0.93}, "holes": {"HSE06": 4.04, "LAK": 3.45, "r²SCAN": 3.31, "PBEsol": 2.96}}}, "rise_of_an_electron's_energy_towards_interface_2_eV_per_nm": {"HSE06": {"amorphous HfO₂": -0.13}, "LAK": {"amorphous HfO₂": -0.12}, "r²SCAN": {"amorphous HfO₂": -0.12}, "PBEsol": {"amorphous HfO₂": -0.11}}, "bader_electrons_gained_by_the_electrode_per_nm2_of_interface": {"HSE06": -5.83, "LAK": -5.89, "r²SCAN": -5.71, "PBEsol": -5.42}, "states_at_the_fermi_level_per_eV_and_oxide_atom_by_distance_from_interface_1": {"HSE06": {"3 Å": 0.02, "5 Å": 0.0, "8 Å": 0.0, "10 Å": 0.0, "12 Å": 0.0, "15 Å": 0.0, "17 Å": 0.019}, "LAK": {"3 Å": 0.026, "5 Å": 0.0, "8 Å": 0.0, "10 Å": 0.0, "12 Å": 0.0, "15 Å": 0.0, "17 Å": 0.028}, "r²SCAN": {"3 Å": 0.028, "5 Å": 0.0, "8 Å": 0.0, "10 Å": 0.0, "12 Å": 0.0, "15 Å": 0.001, "17 Å": 0.031}, "PBEsol": {"3 Å": 0.034, "5 Å": 0.001, "8 Å": 0.0, "10 Å": 0.0, "12 Å": 0.0, "15 Å": 0.002, "17 Å": 0.041}}, "bonds_from_the_electrode_to_the_oxide_in_r²SCAN": {"interface 1": {"N–Hf": {"per_nm2": 2.4, "mean_angstrom": 2.36}, "Ta–O": {"per_nm2": 14.3, "mean_angstrom": 2.04}}, "interface 2": {"N–Hf": {"per_nm2": 1.6, "mean_angstrom": 2.3}, "Ta–O": {"per_nm2": 15.1, "mean_angstrom": 2.05}}}, "structure_in_r²SCAN": {"lattice_angstrom": [[11.209, 0.0, 0.0], [0.0, 11.209, 0.0], [-0.215, 0.223, 28.796]], "atoms_angstrom": ["N 8.34 10.80 0.11", "N 9.25 6.58 0.24", "N 6.81 8.36 0.20", "N 4.13 10.16 0.12", "Ta 8.92 8.70 -0.42", "Ta 6.22 10.37 -0.45", "N 10.04 2.17 -0.15", "N 7.57 4.11 -0.16", "N 5.02 5.73 0.17", "N 2.32 7.63 0.26", "N -0.19 9.23 0.18", "Ta 9.71 4.27 0.14", "Ta 7.10 6.27 0.04", "Ta 4.58 7.89 -0.10", "Ta 1.95 9.76 0.09", "N 5.81 1.33 0.06", "N 3.26 3.23 0.18", "N 0.58 4.88 0.23", "Ta 7.86 1.91 0.08", "Ta 5.50 3.59 0.09", "Ta 2.84 5.62 -0.52", "Ta 0.18 7.06 -0.20", "N 1.58 0.70 -0.24", "Ta 3.63 1.14 0.05", "Ta 1.04 2.77 0.12", "Ta -0.46 0.14 0.03", "N 8.95 8.76 2.09", "N 6.19 10.39 2.04", "Ta 8.29 10.78 2.27", "N 9.78 4.48 2.43", "N 7.04 6.08 2.26", "N 4.55 7.98 2.11", "N 2.03 9.52 2.28", "Ta 9.20 6.64 2.38", "Ta 6.78 8.31 2.36", "Ta 4.06 10.24 2.27", "N 8.10 1.75 2.28", "N 5.40 3.57 2.32", "N 2.84 5.42 1.56", "N 0.19 7.05 2.02", "Ta 10.25 2.36 2.09", "Ta 7.59 3.92 2.07", "Ta 4.83 5.74 2.39", "Ta 2.41 7.34 2.36", "Ta -0.09 9.18 2.37", "N 3.69 1.27 2.15", "N 1.15 2.76 2.40", "Ta 5.88 1.34 2.33", "Ta 3.17 3.47 2.31", "Ta 0.83 5.00 2.36", "N -0.64 0.11 2.34", "Ta 1.60 0.52 2.08", "N 8.56 10.85 4.41", "N 9.47 6.54 4.56", "N 6.59 8.42 4.63", "N 4.12 9.99 4.54", "Ta 8.76 8.63 4.39", "Ta 6.33 10.61 4.36", "N 10.10 2.21 4.31", "N 7.51 4.00 4.33", "N 5.08 5.80 4.70", "N 2.42 7.57 4.63", "N -0.32 9.12 4.57", "Ta 9.71 4.39 4.68", "Ta 7.26 6.25 4.44", "Ta 4.54 7.79 4.34", "Ta 1.84 9.69 4.47", "N 5.74 1.56 4.59", "N 3.17 3.08 4.52", "N 0.65 4.90 4.59", "Ta 7.91 1.79 4.44", "Ta 5.25 3.71 4.51", "Ta 2.86 5.35 4.53", "Ta 0.34 7.07 4.29", "N 1.60 0.62 4.30", "Ta 3.74 0.90 4.27", "Ta 1.03 2.69 4.64", "Ta -0.52 0.12 4.62", "N 8.82 8.76 6.63", "N 6.28 10.60 6.54", "Ta 8.44 10.80 6.60", "N 9.79 4.61 7.04", "N 7.17 6.20 6.66", "N 4.46 7.94 6.60", "N 2.00 9.76 6.63", "Ta 9.33 6.76 6.73", "Ta 6.57 8.39 6.86", "Ta 4.18 10.11 6.85", "N 7.92 1.79 6.61", "N 5.59 3.70 6.67", "N 2.79 5.35 6.75", "N 0.27 7.05 6.64", "Ta 10.12 2.43 6.61", "Ta 7.76 4.01 6.59", "Ta 4.98 5.79 6.99", "Ta 2.34 7.61 6.88", "Ta -0.18 9.29 6.74", "N 3.54 0.96 6.50", "N 1.13 2.76 6.94", "Ta 5.65 1.51 6.80", "Ta 3.39 3.12 6.73", "Ta 0.63 4.76 6.73", "N -0.73 0.25 6.93", "Ta 1.40 0.69 6.61", "N 8.39 10.84 8.72", "N 9.31 6.80 8.86", "N 6.88 8.30 9.07", "N 4.13 9.97 9.08", "Ta 8.81 8.73 9.70", "Ta 6.32 10.35 8.80", "N 10.15 2.35 8.74", "N 7.63 4.12 8.78", "N 5.02 5.74 9.29", "N 2.54 7.36 9.05", "N -0.30 9.22 8.97", "Ta 9.90 4.49 9.34", "Ta 7.20 6.18 8.90", "Ta 4.60 7.83 8.94", "Ta 2.00 9.55 8.89", "N 5.98 1.46 8.97", "N 3.11 3.05 8.87", "N 0.68 5.08 8.85", "Ta 8.07 2.12 8.76", "Ta 5.27 3.64 8.90", "Ta 2.87 5.22 9.00", "Ta 0.39 7.25 8.96", "N 1.58 0.53 8.75", "Ta 3.79 0.97 8.83", "Ta 0.94 2.42 9.46", "Ta -0.82 -0.03 9.13", "O 5.63 8.09 19.11", "O 1.92 7.22 22.12", "Hf 8.35 9.79 15.92", "O 11.11 2.88 16.27", "Hf 1.08 2.36 23.30", "O 1.50 9.02 24.03", "O 8.09 5.84 25.00", "O -0.69 5.34 13.48", "O 10.06 9.07 24.21", "O 4.90 13.96 21.50", "O 14.08 4.73 26.59", "O -1.78 10.28 10.91", "Hf 7.45 4.33 15.03", "O 5.30 2.15 24.34", "O -0.64 1.90 13.35", "Hf 4.33 3.24 16.97", "Hf 3.00 16.43 14.55", "Hf 11.60 9.83 16.18", "O 3.52 7.68 17.25", "Hf 4.46 0.29 23.32", "O 5.33 0.08 21.37", "O 7.23 12.91 22.72", "O 6.32 5.90 16.08", "O -2.02 12.40 20.44", "O 10.33 5.02 20.31", "O 6.81 1.65 19.80", "O 4.56 7.94 24.53", "Hf 1.11 5.41 21.05", "O 5.17 3.47 10.88", "O 9.06 1.01 24.81", "O 11.94 -1.11 20.12", "O 4.35 4.89 13.04", "Hf 5.98 0.94 14.25", "Hf 5.26 6.41 17.86", "O 13.12 2.21 11.16", "O 6.37 4.94 21.23", "O 2.59 1.33 13.39", "O 3.19 9.14 13.26", "O 5.26 -0.39 13.06", "O 7.53 12.28 12.85", "O 3.61 -1.29 22.41", "O 1.20 8.60 14.82", "Hf -2.58 6.25 12.53", "O 4.46 10.61 18.82", "O 0.22 10.21 12.70", "O 8.50 -3.13 11.47", "O -0.88 11.56 26.96", "Hf 7.38 4.51 26.41", "O 7.05 9.48 20.96", "Hf 3.29 8.57 15.33", "O 6.25 10.85 24.01", "O 9.44 10.83 14.43", "O 8.47 6.26 14.80", "O 6.35 -0.03 26.51", "O 5.42 1.59 17.86", "O 10.40 13.14 22.68", "Hf 5.51 10.77 17.08", "O 5.74 4.29 18.41", "Hf 0.69 5.23 11.93", "Hf 3.45 3.09 12.25", "O 0.67 11.66 15.17", "Hf 2.31 10.29 18.73", "O 3.10 5.02 21.66", "Hf 4.25 -1.28 11.57", "Hf 4.72 1.33 19.84", "O 0.87 8.87 17.90", "O 10.36 7.89 13.19", "O 7.88 4.31 12.99", "O 5.19 -1.97 15.69", "O 3.35 3.21 15.15", "Hf 12.91 2.30 18.99", "O 9.37 6.89 23.18", "Hf 2.55 12.42 15.39", "O -1.17 8.01 27.06", "O 0.50 12.34 24.99", "Hf 13.48 0.39 25.77", "O 1.26 4.35 18.42", "Hf 10.07 13.47 26.30", "Hf 2.13 6.23 17.85", "O 10.77 14.77 24.65", "Hf 2.86 8.42 25.51", "O 6.15 3.07 15.94", "O 2.54 10.31 16.48", "O 3.75 5.94 19.17", "O 12.09 0.04 22.62", "O 5.08 9.12 27.08", "O 7.19 5.88 10.88", "Hf 7.67 8.54 19.09", "O -3.85 6.32 18.64", "Hf -3.71 11.59 21.29", "O -2.79 4.36 16.86", "O 7.38 8.11 16.65", "Hf 8.83 2.58 12.58", "O -2.71 7.41 20.75", "O 0.81 11.69 18.15", "O 7.25 10.21 17.93", "Hf 1.70 -1.68 21.88", "O 15.68 0.69 15.61", "Hf 7.24 2.77 18.06", "Hf 3.73 6.43 23.14", "O 14.14 8.99 20.16", "O 5.40 3.81 26.77", "O 9.37 9.87 19.49", "Hf 6.31 7.57 14.82", "Hf 3.93 3.42 25.38", "O 6.51 6.64 13.08", "O -0.31 8.43 21.73", "O 7.08 11.38 15.78", "Hf -5.14 1.34 11.28", "O 3.76 5.16 16.77", "O -3.37 8.97 26.52", "O 7.42 8.42 24.02", "O -1.45 5.43 11.06", "O -2.26 10.63 22.42", "Hf 9.36 9.59 12.81", "Hf 8.63 6.50 16.90", "Hf 7.12 1.34 25.05", "O 7.83 2.26 26.79", "O 8.53 3.73 19.33", "O 2.84 12.59 23.91", "Hf 4.85 -2.13 20.79", "Hf 9.45 4.90 23.85", "O 10.54 5.76 16.74", "O 7.99 2.22 10.76", "Hf 0.83 0.92 12.47", "Hf 8.64 8.62 22.39", "O -2.24 1.82 17.48", "O 14.60 12.93 26.67", "O 4.27 6.98 14.66", "O 2.13 15.01 24.33", "O 7.58 3.49 24.55", "O 12.22 3.20 21.27", "O 0.67 7.15 11.01", "O -0.33 2.44 19.16", "O 8.53 2.61 14.71", "Hf 10.06 11.66 18.76", "O 1.00 6.79 19.51", "Hf 8.23 5.44 20.40", "Hf 9.99 1.41 15.46", "Hf 1.34 8.51 12.50", "O 5.21 2.29 13.02", "O 1.86 4.05 13.23", "Hf -0.11 6.76 14.85", "Hf 4.55 4.51 20.38", "Hf 0.32 7.37 23.51", "O -0.09 0.94 10.65", "O 3.52 7.24 27.08", "O 10.70 6.27 25.09", "Hf 10.89 8.41 19.60", "O 8.60 4.17 22.12", "O 2.67 13.23 17.25", "Hf 10.04 2.95 21.00", "Hf 12.20 4.90 25.69", "O 0.14 5.37 22.76", "Hf 6.33 3.52 22.84", "O 4.83 4.74 23.87", "Hf 10.39 11.13 23.73", "O 1.63 6.57 13.35", "O 0.65 14.41 26.90", "O 6.23 -0.67 10.79", "Hf 6.06 -1.93 25.30", "Hf 5.30 5.93 11.56", "O 9.45 -3.58 18.38", "O -9.00 9.62 10.96", "O 3.66 14.30 19.24", "O 13.89 0.81 19.98", "O -1.30 10.85 16.85", "O 1.04 6.51 27.09", "Hf 8.96 7.66 25.33", "O 10.05 8.36 15.87", "Hf -0.82 3.93 17.70", "O 11.02 3.52 10.82", "O 7.73 8.96 14.12", "O 4.69 -3.34 11.07", "O 4.06 12.02 10.92", "O 1.65 6.20 15.85", "O 2.68 4.95 10.94", "O 9.41 4.34 26.83", "O 3.79 -0.78 25.02", "O 4.81 7.42 21.83", "O 1.92 9.86 26.80", "O 6.81 6.42 26.97", "O 2.16 6.61 24.61"]}, "run_times": ["relaxation with r²SCAN (313 atoms): 172 s on 32 vCPUs (AMD EPYC).", "single point with r²SCAN (313 atoms): 1,422 s on 32 vCPUs (AMD EPYC).", "single point with HSE06 (313 atoms): 318 s on one H200.", "single point with LAK (313 atoms): 1,444 s on 32 vCPUs (AMD EPYC).", "single point with PBEsol (313 atoms): 758 s on 32 vCPUs (AMD EPYC)."]}